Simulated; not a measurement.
{"formula": "RuBiSb", "space_group": "P2_1/c", "property": "orbital make-up of the electronic states", "method": {"name": "r²SCAN, with Löwdin's projections of the states", "program": "our DFT code", "known_error": "In our tests on 61 crystals, our DFT code and VASP agreed within 0.05 eV on a centre and 1 point on a share nine times in ten, but another choice of orbitals often changes a share by 10 to 60% of itself, and typically moves a centre by 0.1 eV, or by 0.3 for an early metal's d and 0.7 for a metal's p."}, "notes": ["Our DFT code projects the states on free atoms' orbitals, made orthogonal by Löwdin's method, and our own script averages over energy, so counts and shares are approximate.", "A shell's centre is the mean energy of the middle 80% of its filled states, over all its element's atoms, and its marks are the means around their 10% and 90% points. Its count includes its share of the bonds, so a formally empty shell has one too.", "Energies are from the valence-band top, and states are counted down to −12 eV, or −17 for Bi 6s, Bi 6p, Sb 5s and Sb 5p. A shell may have gaps between its marks, so its centre is a mean and needn't be a level. Weight in a distant band can pull a mark far out, and the centre too.", "The shares of the highest filled and the lowest empty state are means over any states that are degenerate with them. Those within 0.3 eV can differ, since a flatter band nearby can outweigh that state.", "The rest of the states lies in shells that aren't named, such as most elements' outer s, or in no orbital, as between the atoms. Most metals' empty p shells aren't projected on, so their neighbours' counts and shares take in part of that weight.", "These states are calculated without spin–orbit coupling, which would split Bi 6p and Sb 5p, and could mix or swap the make-up of the band edges.", "The remaining notes are on the crystal's structure and ground state.", "The ground state's two gaps alone don't show whether spin–orbit coupling has inverted the bands.", "Without spin–orbit coupling, the gap in r²SCAN of a compound of Pb, Bi or Po can be far wider than the real one, as it is in PbTe and Bi₂Te₃."], "values": {"filled_shells": {"Ru 4d": {"electrons_per_atom": 7.5, "centre_eV": -2.17, "lower_mark_eV": -4.4, "upper_mark_eV": -0.8}, "Bi 6s": {"electrons_per_atom": 1.7, "centre_eV": -11.03, "lower_mark_eV": -12.4, "upper_mark_eV": -6.4}, "Bi 6p": {"electrons_per_atom": 3.1, "centre_eV": -3.02, "lower_mark_eV": -6.6, "upper_mark_eV": -0.7}, "Sb 5s": {"electrons_per_atom": 1.6, "centre_eV": -9.38, "lower_mark_eV": -11.4, "upper_mark_eV": -5.5}, "Sb 5p": {"electrons_per_atom": 3.2, "centre_eV": -3.17, "lower_mark_eV": -6.4, "upper_mark_eV": -0.8}}, "shares_within_0.3_eV_of_the_valence_band_top_percent": {"Bi 6p": 38, "Sb 5p": 31, "Ru 4d": 26, "Sb 5s": 1, "Bi 6s": 1, "the rest": 3}, "shares_within_0.3_eV_of_the_conduction_band_bottom_percent": {"Ru 4d": 69, "Bi 6p": 15, "Sb 5p": 11, "Sb 5s": 2, "Bi 6s": 2, "the rest": 2}, "shares_of_the_highest_filled_state_percent": {"Bi 6p": 41, "Sb 5p": 36, "Ru 4d": 17, "Sb 5s": 2, "Bi 6s": 1, "the rest": 3}, "shares_of_the_lowest_empty_state_percent": {"Ru 4d": 68, "Bi 6p": 16, "Sb 5p": 13, "Sb 5s": 1, "Bi 6s": 1, "the rest": 1}}, "structure": {"cell": {"a": 6.55, "b": 6.838, "c": 6.922, "beta": 118.2}, "sites": [["Ru", "4e", 0.2414, 0.0061, 0.4929], ["Bi", "4e", 0.3403, 0.6416, 0.6773], ["Sb", "4e", 0.1553, 0.145, 0.8075]], "relaxed_in": "r²SCAN", "starting_structure": "a calculated one from the Alexandria database"}, "ground_state": {"method": "r²SCAN", "program": "our DFT code", "energy_above_hull_meV_per_atom": 42, "magnetic_order": "none"}, "run_times": {"this_property": ["Our DFT code, r²SCAN single point with density of states (12 atoms, 180 k-points, 720-point k-mesh for the density of states): 40 s on 16 vCPUs (AMD EPYC)."]}}